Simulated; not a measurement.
{"formula": "NbSeI", "space_group": "R3m", "property": "refractive index and optical absorption", "method": {"name": "r²SCAN+rVV10 by independent particles, moved to HSE06's gap, without excitons, local fields, phonons or spin–orbit coupling", "program": "dft", "known_error": "We have no test on magnets, and in our tests on 54 other crystals with direct gaps over 1.2 eV, it missed the refractive index measured below the gap by 3% on average."}, "notes": ["In a magnet one shift for all transitions is crude, and those within an ion's own shell, which colour many such crystals, are missing. If p, d or f levels of I form a band edge, spin–orbit coupling mixes them, which can brighten a weak or forbidden transition, though not one that parity forbids.", "Spin–orbit coupling, which is left out, may change the gap and this spectrum.", "The onsets share the error of HSE06's gap. In our one test on a magnet of a 4d or 5d metal HSE06's gap was about 2 eV wider than the measured one, and in 44 magnetic insulators of 3d metals it missed by 0.7 eV on average.", "Coordinates of k are in the reciprocal axes of the conventional cell.", "The remaining notes are on the crystal's structure and ground state.", "Without a U, the gap in r²SCAN+rVV10 of a compound with moments on an open d shell can be several times too narrow.", "r²SCAN+rVV10 can choose the wrong magnetic order, or give one to a crystal that really has none."], "caution": "The crystal's structure or ground state is in some doubt; see the notes after the results.", "structure": {"cell": {"a": 7.74, "c": 18.4}, "sites": [["Nb", "3a", 0, 0, 0], ["Nb", "9b", 0.1348, 0.8652, 0.8785], ["Se", "3a", 0, 0, 0.7804], ["Se", "9b", 0.1548, 0.8452, 0.6165], ["I", "3a", 0, 0, 0.2848], ["I", "9b", 0.1626, 0.8374, 0.1165]], "relaxed_in": "r²SCAN+rVV10", "starting_structure": "a measured one from the Crystallography Open Database"}, "values": {"refractive_index_at_long_wavelengths": 3.09, "electronic_permittivity": 9.54, "refractive_index_at_589_nm": 2.96, "refractive_index_at_589_nm_by_polarisation": {"across c": 2.95, "along c": 3.05}, "birefringence_at_long_wavelengths": 0.105, "birefringence_at_589_nm": 0.104, "abbe_number": null, "onset_of_direct_absorption_at_1_per_μm_eV": 1.34, "onset_above_band_gap_eV": 0.25, "onset_of_direct_absorption_at_10_per_μm_eV": 1.95, "direct_absorption_at_589_nm_per_μm": 20, "efficiency_of_an_ideal_solar_cell_0.5_μm_thick_by_direct_absorption_percent": 25.3}, "ground_state": {"method": "r²SCAN+rVV10", "program": "dft", "energy_above_hull_meV_per_atom": 0, "magnetic_order": "ferromagnetic", "kind_of_order_is_decided_in_this_method": false}, "notes_on_the_results": {"notes": ["Every transition is moved up by 0.51 eV, which makes the least direct gap 1.33 eV, as in HSE06. The band gap in HSE06 is 1.10 eV, and without a phonon or the flip of a spin nothing is absorbed between the two.", "The transition across r²SCAN+rVV10's least direct gap, at the zone-boundary point k = (0, 0, 1.5), is weak: its Kane energy 2|p|²/m is 0.02 eV, as a mean over polarisations (0.03 across c and 0.00 along c). That is summed over the 2 transitions within about 0.03 eV of the lowest. The first transition at that point whose mean Kane energy is 1 eV or more lies 1.38 eV higher.", "The polarisations' onsets lie close together: their spread, from where one reaches 1 per μm to where all do, is 0.03 eV.", "Up to 8 eV, the mean ε₂, smoothed, has peaks of 2.7 at 1.6 eV, 5.3 at 2.0 eV, 6.1 at 2.6 eV and 11 at 6.1 eV.", "Light of 589 nm lies above the direct gap, so the index there is the real part of a complex one, which we haven't tested and which can change fast with the wavelength. The mean index doesn't rise from 656 nm to 486, where it is 3.70 and 3.39, so it has no Abbe number.", "Sunlight (AM1.5G) offers 44.3 mA/cm² above the band gap of 1.10 eV, of which a film 500 nm thick on a mirror, with no reflection at its front, absorbs 34.5 by direct transitions. With only the radiative loss of a perfect absorber with that gap, a film's efficiency would be 25.3%.", "The remaining notes are on the crystal's structure and ground state.", "The crystal's relaxation began in space group F-43m with 12 atoms in the primitive cell, and didn't keep that symmetry.", "The magnetic order is undecided, since the lowest states are too close to rank with confidence."]}, "run_times": {"this_property": ["HSE06 single point with band energies (12 atoms, 3×3×3 k-mesh, bands at 8 k-points, spin-polarised): 1.9 min on 16 vCPUs (AMD EPYC).", "r²SCAN+rVV10 single point with independent-particle optics, 2 runs (12 atoms, 5×5×5 k-mesh, spin-polarised): 54 s (1 k-point for the optics, 39 empty bands) and 6.6 min (78 empty bands) on 16 vCPUs (AMD EPYC).", "Together these used 2.5 vCPU-hours."]}}